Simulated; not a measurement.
{"formula": "Ta7Nb2Rh2", "space_group": "P-1", "property": "Bader charges", "method": {"name": "r²SCAN, with Bader's analysis of the density", "program": "our DFT code", "known_error": "In our tests on over 100 crystals, our DFT code's and VASP's mean charges of an element differed by 0.01 e in the median, and by about 0.3 e at most, in perchlorates, where our DFT code's match a calculation with all the electrons."}, "notes": ["Sites are numbered by element in the order of the structure's list, and are given only where an element's atoms differ by 0.05 e or more.", "A Bader charge is not an oxidation state: in a salt it's usually smaller, and in an alloy it also counts how the atoms share the space.", "Our own script averages the atoms' charges, and gives any maximum of the density on a bond between two like atoms of a non-metal or metalloid to those atoms.", "Electrons between the atoms, as in an electride, count as an atom's unless the density has a maximum there.", "The values leave out spin–orbit coupling."], "structure": {"cell": {"a": 5.401, "b": 5.402, "c": 7.075, "alpha": 69.47, "beta": 77.23, "gamma": 84.02}, "sites": [["Ta", "1a", 0, 0, 0], ["Ta", "2i", 0.1896, 0.9153, 0.3618], ["Ta", "2i", 0.2735, 0.3601, 0.5425], ["Ta", "2i", 0.4528, 0.2736, 0.913], ["Nb", "2i", 0.3535, 0.8163, 0.732], ["Rh", "2i", 0.0971, 0.4552, 0.1931]], "relaxed_in": "r²SCAN", "starting_structure": "a calculated one from the Alexandria database"}, "values": {"mean_charges_e": {"Ta": 0.31, "Nb": 0.27, "Rh": -1.37}, "charges_of_unlike_sites_e": {"Ta1": 0.31, "Ta2": 0.22, "Ta3": 0.38, "Ta4": 0.35}, "mean_basin_volumes_Å3": {"Ta": 16.7, "Nb": 15.9, "Rh": 19.8}}, "ground_state": {"method": "r²SCAN", "program": "our DFT code", "energy_above_hull_meV_per_atom": 80, "magnetic_order": "none"}, "run_times": {"this_property": ["Our DFT code, r²SCAN single point with Bader charges (11 atoms, 486 k-points): 65 s on 16 vCPUs (Intel Xeon)."]}}